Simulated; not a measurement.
{"material": "Ag(001) on HfO₂(110) (polar orthorhombic hafnia structure)", "family": "metal films on oxides and halides", "design": {"metal": "Ag(001)", "substrate": "o-HfO2(110)"}, "interface": "Ag(001) on HfO₂(110) (polar orthorhombic hafnia structure)", "metal_structure": "fcc", "model": "A clean film on a clean face, at 0 K. It is strained to a common cell with at least six of its atoms to a layer, and never to a smaller one or a multiple of that, even where the two lattices match, so it usually meets the face at many different sites. The work of adhesion is the work to part them, or twice the metal's surface energy if that is less. The contact angle follows from it by the Young–Dupré equation.", "method": "r²SCAN+rVV10 with PAW at 450 eV, in the DFT code. The learned potential PET-MAD searched for the face's reconstruction and the film's placing, and DFT relaxed the lowest that it found, with the ceramic's lower half held and the film's outer layers rigid. There is no dipole correction. Each material's crystal and surface energy, and an insulator's band edges, were calculated once beforehand, and aren't among this design's timed runs.", "check_against_measurements": {"summary": "The work of adhesion was compared with published wetting, mostly read at second hand (Harding 1970, Ogino 1973, Li 1992, Gladkikh 2015, and others). Nearly all is of liquid drops, whose works were divided by 0.78, the median ratio of the liquids' measured tensions to the calculated surface energies. On 46 pairs, changes were 0.73 J/m² off, against 0.84 for predicting none, but changes of substrate alone were no better than predicting none, and Fe, Co and Ni on silica came out about 1 J/m² too low. So the least change is supported only for a change of metal. A single contact angle, fitted to all pairs, does better, at 0.60. Pairs that reacted in the laboratory were left out, though some are allowed here, such as Ti on MgO. The angle was not scored, and the height and the barrier are unchecked. Three pairs that were found later, on Y₂O₃ and BaTiO₃, were missed by 0.4 to 0.6 J/m², and leave those figures nearly as they are. Only 16 of the listed crystals were compared, so the rest are unchecked, as are films of Sb, Bi and compounds.", "properties": {"work of adhesion": {"bar": "missed, with an error in a change of 0.73 J/m² where at most 0.45 was allowed, and 73% of signs right where 80% were needed", "least_change_taken_as_resolved": "0.8 J/m²"}}, "failed": {"a work of adhesion's change between two substrates": "an error in a change of 0.68 J/m², against a bar of 0.45 and 0.60 for predicting no change"}}, "work_of_adhesion_J_per_m2": 1.05, "work_to_part_J_per_m2": 1.05, "work_to_part_before_sides_relax_J_per_m2": 1.17, "work_to_part_by_PET_MAD_J_per_m2": 0.65, "given_back_as_sides_relax_J_per_m2": {"film": 0.03, "ceramic": 0.09}, "contact_angle_degrees": 101, "metal_surface_energy_J_per_m2": 1.29, "ceramic_surface_energy_mean_of_both_faces_J_per_m2": 2.02, "first_layer_above_highest_ceramic_atom_angstrom": 2.27, "first_layer_to_nearest_ceramic_atom": {"Ag–O": {"least_angstrom": 2.26, "mean_angstrom": 2.75, "film_atoms": 9, "film_atoms_near_the_least": 4, "near_means_within_angstrom": 0.35}, "Ag–Hf": {"least_angstrom": 2.9, "mean_angstrom": 3.24, "film_atoms": 9, "film_atoms_near_the_least": 5, "near_means_within_angstrom": 0.35}}, "in_the_top_angstrom_of_a_cell_of_the_bare_face": "4 O and 2 Hf", "area_angstrom2": 73.1, "film_principal_strains": [0.0223, -0.0429], "angle_as_laid_between_film_shortest_in_plane_bond_and_face_shortest_repeat_degrees": 35.7, "k_mesh": [3, 3, 1], "electron_barrier_with_HSE06_edges_eV": 2.81, "ceramic_HSE06_gap_on_its_mesh_eV": 6.14, "barrier_range_over_the_middle_atoms_eV": 0.26, "barrier_definition": "The bulk's HSE06 conduction edge, lined up on the electrostatic potential at the slab's middle atoms, less the slab's r²SCAN+rVV10 Fermi level. The range is the span of those atoms' line-ups. That span is between single sites of a thin, relaxed slab, and isn't the mean's error. In 173 test designs the innermost atoms alone moved the mean by at most about 0.25 eV.", "bulk_HSE06_and_r2SCAN_edges_seconds_on_16_CPUs": 103, "crystals": ["HfO₂ is indexed in Pca21, with a = 5.230 Å, b = 5.018 Å, c = 5.045 Å, as DFT relaxed it. It started from the Materials Project's entry mp-685097, which PET-MAD relaxed first."], "structure_relaxed_by_PET_MAD": {"cell_angstrom": [[-7.248, 5.045, 0.0], [-7.248, -5.045, 0.0], [0.0, 0.0, 28.988]], "elements": ["O", "O", "O", "O", "O", "O", "Hf", "Hf", "Hf", "Hf", "O", "O", "O", "O", "Hf", "Hf", "Hf", "Hf", "O", "O", "O", "O", "O", "O", "O", "O", "O", "O", "O", "O", "Hf", "Hf", "Hf", "Hf", "O", "O", "O", "O", "Hf", "Hf", "Hf", "Hf", "O", "O", "O", "O", "O", "O", "O", "O", "O", "O", "O", "O", "Hf", "Hf", "Hf", "Hf", "O", "O", "O", "O", "Hf", "Hf", "Hf", "Hf", "O", "O", "O", "O", "O", "O", "Ag", "Ag", "Ag", "Ag", "Ag", "Ag", "Ag", "Ag", "Ag", "Ag", "Ag", "Ag", "Ag", "Ag", "Ag", "Ag", "Ag", "Ag", "Ag", "Ag", "Ag", "Ag", "Ag", "Ag", "Ag", "Ag", "Ag", "Ag", "Ag", "Ag", "Ag", "Ag", "Ag", "Ag", "Ag", "Ag"], "positions_angstrom": [[-2.454, 1.201, 5.5], [-9.702, 1.201, 5.5], [-6.848, 3.395, 5.515], [-6.848, -1.65, 5.515], [-9.609, -1.231, 5.672], [-2.361, -1.231, 5.672], [-4.039, 0.007, 5.947], [-11.287, 0.007, 5.947], [-0.706, -0.073, 5.973], [-7.954, -0.073, 5.973], [-5.944, 0.827, 6.04], [-13.192, 0.827, 6.04], [-11.689, -1.812, 6.796], [-4.441, -1.812, 6.796], [-9.733, -2.536, 7.228], [-9.733, 2.509, 7.228], [-6.286, 2.542, 7.247], [-6.286, -2.503, 7.247], [-8.044, -3.778, 7.596], [-8.044, 1.267, 7.596], [-3.631, 0.718, 7.706], [-10.879, 0.718, 7.706], [-8.005, -1.235, 7.702], [-8.005, 3.81, 7.702], [-5.897, 1.255, 9.059], [-5.897, -3.79, 9.059], [-10.331, -1.828, 9.101], [-3.083, -1.828, 9.101], [-5.81, 3.787, 9.154], [-5.81, -1.258, 9.154], [-0.362, 0.016, 9.394], [-7.61, 0.016, 9.394], [-4.152, -0.022, 9.566], [-11.4, -0.022, 9.566], [-2.184, 0.693, 9.977], [-9.432, 0.693, 9.977], [-7.924, -1.81, 10.447], [-7.924, 3.234, 10.447], [-5.972, 2.509, 10.835], [-5.972, -2.54, 10.832], [-9.752, -2.518, 10.986], [-9.754, 2.524, 10.984], [-4.317, 1.255, 11.242], [-11.565, 1.255, 11.241], [-7.048, 0.717, 11.301], [-7.042, -4.334, 11.3], [-11.463, -1.269, 11.338], [-4.222, -1.273, 11.331], [-2.146, 1.269, 12.688], [-9.405, 1.268, 12.698], [-6.477, 3.245, 12.731], [-6.488, -1.801, 12.726], [-9.316, -1.272, 12.798], [-2.072, -1.27, 12.787], [-3.84, -0.009, 13.081], [-11.088, -0.007, 13.102], [-0.377, -0.033, 13.128], [-7.628, -0.03, 13.127], [-5.656, 0.692, 13.64], [-12.901, 0.696, 13.645], [-11.41, -1.748, 14.312], [-4.167, -1.758, 14.299], [-9.435, -2.6, 14.432], [-9.444, 2.446, 14.432], [-6.08, 2.487, 14.542], [-6.084, -2.544, 14.534], [-7.763, -3.769, 14.687], [-7.768, 1.27, 14.689], [-3.21, 0.757, 14.889], [-10.452, 0.761, 14.937], [-7.728, -1.322, 14.929], [-7.736, 3.715, 14.901], [-7.899, 3.747, 17.243], [-10.349, 5.477, 17.144], [-11.887, 3.166, 17.254], [-13.488, 0.93, 17.301], [-12.719, 7.13, 17.4], [-14.262, 4.889, 17.106], [-15.904, 2.654, 17.384], [-9.519, 1.449, 17.319], [-18.366, 4.263, 17.056], [-5.878, 4.038, 19.357], [-8.295, 5.696, 19.322], [-9.893, 3.488, 19.295], [-11.488, 1.199, 19.337], [-10.684, 7.399, 19.336], [-12.288, 5.134, 19.327], [-13.9, 2.92, 19.346], [-14.747, 6.813, 19.323], [-16.336, 4.588, 19.345], [-7.879, 3.746, 21.45], [-10.295, 5.427, 21.45], [-11.906, 3.185, 21.45], [-13.516, 0.943, 21.45], [-12.711, 7.109, 21.45], [-14.322, 4.867, 21.45], [-15.932, 2.625, 21.45], [-9.49, 1.504, 21.45], [-18.348, 4.306, 21.45], [-5.865, 4.026, 23.488], [-8.281, 5.708, 23.488], [-9.892, 3.465, 23.488], [-11.503, 1.223, 23.488], [-10.698, 7.389, 23.488], [-12.308, 5.147, 23.488], [-13.919, 2.905, 23.488], [-14.724, 6.829, 23.488], [-16.335, 4.586, 23.488]]}, "structure_relaxed_by_DFT": {"cell_angstrom": [[-7.248, 5.045, 0.0], [-7.248, -5.045, 0.0], [0.0, 0.0, 28.988]], "elements": ["O", "O", "O", "O", "O", "O", "Hf", "Hf", "Hf", "Hf", "O", "O", "O", "O", "Hf", "Hf", "Hf", "Hf", "O", "O", "O", "O", "O", "O", "O", "O", "O", "O", "O", "O", "Hf", "Hf", "Hf", "Hf", "O", "O", "O", "O", "Hf", "Hf", "Hf", "Hf", "O", "O", "O", "O", "O", "O", "O", "O", "O", "O", "O", "O", "Hf", "Hf", "Hf", "Hf", "O", "O", "O", "O", "Hf", "Hf", "Hf", "Hf", "O", "O", "O", "O", "O", "O", "Ag", "Ag", "Ag", "Ag", "Ag", "Ag", "Ag", "Ag", "Ag", "Ag", "Ag", "Ag", "Ag", "Ag", "Ag", "Ag", "Ag", "Ag", "Ag", "Ag", "Ag", "Ag", "Ag", "Ag", "Ag", "Ag", "Ag", "Ag", "Ag", "Ag", "Ag", "Ag", "Ag", "Ag", "Ag", "Ag"], "positions_angstrom": [[-2.454, 1.201, 5.5], [-9.702, 1.201, 5.5], [-6.848, 3.395, 5.515], [-6.848, -1.65, 5.515], [-9.609, -1.231, 5.672], [-2.361, -1.231, 5.672], [-4.039, 0.007, 5.947], [-11.287, 0.007, 5.947], [-0.706, -0.073, 5.973], [-7.954, -0.073, 5.973], [-5.944, 0.827, 6.04], [-13.192, 0.827, 6.04], [-11.689, -1.812, 6.796], [-4.441, -1.812, 6.796], [-9.733, -2.536, 7.228], [-9.733, 2.509, 7.228], [-6.286, 2.542, 7.247], [-6.286, -2.503, 7.247], [-8.044, -3.778, 7.596], [-8.044, 1.267, 7.596], [-3.631, 0.718, 7.706], [-10.879, 0.718, 7.706], [-8.005, -1.235, 7.702], [-8.005, 3.81, 7.702], [-5.897, 1.255, 9.059], [-5.897, -3.79, 9.059], [-10.331, -1.828, 9.101], [-3.083, -1.828, 9.101], [-5.81, 3.787, 9.154], [-5.81, -1.258, 9.154], [-0.362, 0.016, 9.394], [-7.61, 0.016, 9.394], [-4.152, -0.022, 9.566], [-11.4, -0.022, 9.566], [-2.184, 0.693, 9.977], [-9.432, 0.693, 9.977], [-7.924, -1.823, 10.422], [-7.923, 3.216, 10.414], [-5.971, 2.512, 10.837], [-5.97, -2.536, 10.838], [-9.747, -2.513, 10.992], [-9.749, 2.53, 10.987], [-4.318, 1.258, 11.229], [-11.567, 1.258, 11.229], [-7.035, 0.704, 11.285], [-7.033, -4.343, 11.283], [-11.456, -1.268, 11.326], [-4.216, -1.271, 11.318], [-2.14, 1.274, 12.673], [-9.398, 1.269, 12.676], [-6.472, 3.248, 12.702], [-6.474, -1.804, 12.706], [-9.299, -1.272, 12.783], [-2.054, -1.267, 12.756], [-3.836, -0.005, 13.07], [-11.085, -0.003, 13.097], [-0.376, -0.021, 13.126], [-7.622, -0.033, 13.125], [-5.65, 0.695, 13.622], [-12.9, 0.692, 13.63], [-11.403, -1.763, 14.26], [-4.152, -1.766, 14.242], [-9.432, -2.587, 14.433], [-9.435, 2.456, 14.412], [-6.07, 2.484, 14.511], [-6.066, -2.551, 14.524], [-7.761, -3.758, 14.675], [-7.765, 1.277, 14.671], [-3.198, 0.754, 14.858], [-10.446, 0.757, 14.902], [-7.688, -1.311, 14.901], [-7.719, 3.721, 14.862], [-7.901, 3.735, 17.176], [-10.329, 5.439, 17.091], [-11.902, 3.162, 17.171], [-13.509, 0.934, 17.222], [-12.706, 7.102, 17.318], [-14.285, 4.867, 17.047], [-15.948, 2.647, 17.311], [-9.53, 1.454, 17.224], [-18.381, 4.267, 17.006], [-5.882, 4.032, 19.249], [-8.303, 5.687, 19.242], [-9.898, 3.467, 19.196], [-11.504, 1.194, 19.251], [-10.693, 7.392, 19.254], [-12.305, 5.122, 19.236], [-13.914, 2.909, 19.246], [-14.748, 6.803, 19.232], [-16.351, 4.589, 19.242], [-7.884, 3.738, 21.324], [-10.3, 5.42, 21.324], [-11.911, 3.178, 21.324], [-13.522, 0.936, 21.324], [-12.716, 7.102, 21.324], [-14.327, 4.86, 21.324], [-15.938, 2.617, 21.324], [-9.495, 1.496, 21.324], [-18.354, 4.299, 21.324], [-5.871, 4.019, 23.362], [-8.287, 5.7, 23.362], [-9.898, 3.458, 23.362], [-11.508, 1.216, 23.362], [-10.703, 7.382, 23.362], [-12.314, 5.14, 23.362], [-13.924, 2.898, 23.362], [-14.73, 6.822, 23.362], [-16.341, 4.579, 23.362]]}, "run_times": ["search of a film's placings with PET-MAD (108 atoms): 84 s on 16 vCPUs (AMD EPYC).", "r²SCAN+rVV10 relaxation of a slab, 5 runs (36 to 108 atoms): 28 to 385 s each on 16 vCPUs (AMD EPYC, Intel Xeon).", "r²SCAN+rVV10 levels of a slab (108 atoms): 102 s on 16 vCPUs (AMD EPYC)."]}